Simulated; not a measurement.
{"formula": "AgCdInS3", "space_group": "Cm", "property": "quasiparticle band gap", "method": {"name": "G₀W₀ from r²SCAN with the DFT code's correction for the incomplete basis, without phonons or spin–orbit coupling, but for the values that name the coupling", "program": "The DFT code, with the basis correction from", "known_error": "In our tests on 29 compounds of Ag, G₀W₀ from r²SCAN with the basis correction and the self-energy's diagonal alone missed 16 measured band gaps by 0.2 eV on average (by 7% in the median) and by 0.4 at worst, and was too wide in 4 and too narrow in 12. It lay from 0.27 eV below to 0.70 eV above the 13 measured optical gaps, which excitons can lower, and differed from them by 9% in the median. Spin–orbit coupling was included in those tests."}, "notes": ["For the gap with spin–orbit coupling, each band edge is moved as the coupling moves it in r²SCAN.", "Coordinates of k are in the reciprocal axes of the conventional cell."], "caution": "Some of these results are doubtful; see the notes after them.", "structure": {"cell": {"a": 13.647, "b": 4.076, "c": 5.87, "beta": 115.59}, "sites": [["Ag", "2a", 0, 0, 0], ["Cd", "2a", 0.3358, 0, 0.3373], ["In", "2a", 0.6627, 0, 0.6511], ["S", "2a", 0.167, 0, 0.9073], ["S", "2a", 0.5004, 0, 0.2547], ["S", "2a", 0.829, 0, 0.5848]], "relaxed_in": "r²SCAN+rVV10", "starting_structure": "a calculated one, made by putting other elements into a structure from the Materials Project or the Crystallography Open Database and relaxing it with the learned potential PET-OMat"}, "values": {"band_gap_eV": 1.5, "gap_type": "direct, or nearly so", "valence_top_at": "Γ", "conduction_bottom_at": "Γ", "least_direct_gap_eV": 1.5, "numerical_error_eV": 0.25, "quasiparticle_weight_at_valence_top": 0.75, "quasiparticle_weight_at_conduction_bottom": 0.8, "gap_between_the_same_states_in_r²SCAN_eV": 0.62, "gap_between_the_same_states_with_bare_exchange_eV": 7.1, "band_gap_with_spin_orbit_eV": 1.49, "least_direct_gap_with_spin_orbit_eV": 1.49}, "ground_state": {"method": "r²SCAN+rVV10", "program": "dft", "energy_above_hull_meV_per_atom": 20, "band_gap_eV": 0.56, "magnetic_order": "none"}, "notes_on_the_results": {"notes": ["G₀W₀ starts from r²SCAN without rVV10, whose gap on this structure is 0.61 eV.", "Other k-points, in another valley or along a flat band, lie so near an edge in energy that whether the gap is direct is too close to tell. Taken at face value, the valence band is 0.01 eV lower at the zone-boundary point k = (1, 0, 0) than at Γ.", "In r²SCAN+rVV10 the valence-band top is at the zone-boundary point k = (1, 0, 0), where G₀W₀'s band is too near its own top to tell which is higher.", "On 288 k-points, with the screening and the empty bands cut off at 100 eV, G₀W₀'s gap is an unconverged 1.12 eV between the final edge states. Extrapolating the mesh, from 72 and 288 points, changes that by +0.02 eV. The DFT code's own correction for the incomplete basis, taken from two further runs on 72 k-points, one without it and one with it and with the program's own choice of bands and screening cutoff, changes it by +0.35 eV. The numerical error is about ±0.25 eV, mostly from the basis. The basis's share of that error isn't measured for this crystal, but is taken as 40% of the correction, and at least 0.25 eV.", "The compact d levels of Ag converge very slowly with the basis in GW, so where they form a band edge, the gap rests on the DFT code's correction for that basis, and may be off by a few tenths of an eV.", "Spin–orbit coupling changes r²SCAN's gap by under 0.02 eV.", "As is usual, this G₀W₀ takes only the self-energy's diagonal, and linearises the quasiparticle equation. The weights Z are from the runs without the basis correction.", "The DFT code gives the quasiparticle levels and their correction for the basis, and our own scripts extrapolate them in k-points and interpolate them onto a denser mesh of k-points."]}, "run_times": {"this_property": ["G₀W₀@r²SCAN quasiparticle energies with their ground state (6 atoms, 48 k-points, 369 bands, 100 eV screening cutoff): 45 s on 4 vCPUs (AMD EPYC).", "G₀W₀@r²SCAN quasiparticle energies with their ground state (6 atoms, 72 k-points, 369 bands, 100 eV screening cutoff): 25 s on 16 vCPUs (AMD EPYC).", "G₀W₀@r²SCAN quasiparticle energies with their ground state (6 atoms, 288 k-points, 369 bands, 100 eV screening cutoff): 78 s on 60 vCPUs (Intel Xeon).", "r²SCAN+rVV10 single point with band energies, 2 runs (6 atoms, 144 k-points): 8 s (bands at 27 k-points) and 14 s (bands at 74 k-points) on 4 vCPUs (AMD EPYC).", "G₀W₀@r²SCAN quasiparticle energies without the basis correction, with their ground state (6 atoms, 72 k-points, 369 bands, 100 eV screening cutoff): 4.1 min on 4 vCPUs (Intel Xeon).", "G₀W₀@r²SCAN quasiparticle energies with the basis correction, with their ground state (6 atoms, 72 k-points, 228 bands, 100 eV screening cutoff): 3.6 min on 4 vCPUs (Intel Xeon).", "r²SCAN single point, 2 runs (6 atoms): 6 s (64 k-points) and 18 s (243 k-points) on 4 vCPUs (Intel Xeon).", "r²SCAN single point with band energies, 2 runs (6 atoms, 144 k-points): 10 s (bands at 10 k-points) and 29 s (bands at 283 k-points) on 4 vCPUs (Intel Xeon).", "r²SCAN+SOC single point with band energies (6 atoms, 120 k-points, with a search for the band edges over many further k-points): 14 s on 16 vCPUs (AMD EPYC).", "Together these used 2.1 vCPU-hours."]}}